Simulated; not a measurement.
{"formula": "C9H8ClCoN3O3", "space_group": "Cc", "property": "electric field gradients and quadrupole couplings", "method": {"name": "r²SCAN+rVV10", "program": "dft", "known_error": "In our tests on 74 crystals, none a known magnet or with a U, 83 quadrupole couplings lay typically 10% from the measured ones, but small ones can be far off, and in four salts with nearly degenerate d orbitals Fe's Mössbauer splittings were mostly 1.6 to 3 times too large."}, "notes": ["The gradients are for atoms at rest. Vzz is the tensor's principal value of largest size. A coupling is the size of eQVzz/h, for the isotope's tabulated quadrupole moment Q (Stone, IAEA, INDC(NDS)-0833, 2021). A site's number counts its element's sites in the structure's order.", "The gradients are those of the magnetic state, whose order, uneven filling of the orbitals or slight distortion can give a site a gradient or an asymmetry that the structure's symmetry forbids. Where it makes a site's atoms differ, the largest is given. An NQR line leaves out the hyperfine field of that order, which would split it.", "Our tests had no ²H, and no ¹⁴N in a molecule. Where water or a CH₃, NH₃ or NH₄ group turns, a measured coupling is an average, and can be far smaller.", "The remaining notes are on the crystal's structure and ground state.", "Without a U, the gap in r²SCAN+rVV10 of a compound with moments on an open d shell can be several times too narrow.", "r²SCAN+rVV10 can choose the wrong magnetic order, or give one to a crystal that really has none."], "caution": "Some of these results are doubtful; see the notes after them.", "structure": {"cell": {"a": 8.592, "b": 19.261, "c": 6.638, "beta": 97.97}, "sites": [["Co", "4a", -0.0015, 0.2045, 0.0092], ["C", "4a", 0.0356, 0.4174, 0.1281], ["C", "4a", 0.0395, 0.0456, 0.9875], ["C", "4a", 0.0685, 0.3466, 0.1296], ["C", "4a", 0.1201, 0.0169, 0.4918], ["C", "4a", 0.205, 0.3065, 0.2238], ["C", "4a", 0.268, 0.1088, 0.0041], ["C", "4a", 0.2839, 0.0155, 0.5094], ["C", "4a", 0.3577, 0.0493, 0.0157], ["C", "4a", 0.3815, 0.0772, 0.5337], ["O", "4a", 0.0946, 0.2294, 0.739], ["O", "4a", 0.2002, 0.2417, 0.1903], ["O", "4a", 0.3113, 0.3387, 0.3346], ["N", "4a", 0.111, 0.1075, 0.9944], ["N", "4a", 0.3331, 0.1428, 0.4825], ["N", "4a", 0.4456, 0.1893, 0.5376], ["H", "4a", 0.0551, 0.0653, 0.4863], ["H", "4a", 0.0342, 0.2218, 0.6052], ["H", "4a", 0.1111, 0.4584, 0.1946], ["H", "4a", 0.1731, 0.2656, 0.7331], ["H", "4a", 0.232, 0.1598, 0.3988], ["H", "4a", 0.3218, 0.1597, 0.0062], ["H", "4a", 0.4127, 0.4528, 0.4798], ["H", "4a", 0.4841, 0.0536, 0.0279], ["Cl", "4a", 0.3958, 0.3261, 0.8208]], "relaxed_in": "r²SCAN+rVV10", "starting_structure": "a measured one from the Crystallography Open Database"}, "values": {"sites": {"Co": {"Vzz_1e21_V_per_m2": -12.5, "asymmetry": 0.89, "isotope": "59Co", "quadrupole_coupling_size_MHz": 127, "highest_NQR_line_MHz": 24.9}, "C1": {"Vzz_1e21_V_per_m2": 1.61, "asymmetry": 0.19}, "C2": {"Vzz_1e21_V_per_m2": 3.05, "asymmetry": 0.78}, "C3": {"Vzz_1e21_V_per_m2": -1.76, "asymmetry": 0.63}, "C4": {"Vzz_1e21_V_per_m2": 2.78, "asymmetry": 0.18}, "C5": {"Vzz_1e21_V_per_m2": 3.4, "asymmetry": 0.29}, "C6": {"Vzz_1e21_V_per_m2": 3.1, "asymmetry": 0.81}, "C7": {"Vzz_1e21_V_per_m2": 2.98, "asymmetry": 0.5}, "C8": {"Vzz_1e21_V_per_m2": 2.64, "asymmetry": 0.2}, "C9": {"Vzz_1e21_V_per_m2": -2.22, "asymmetry": 0.25}, "O1": {"Vzz_1e21_V_per_m2": -15.4, "asymmetry": 0.67, "isotope": "17O", "quadrupole_coupling_size_MHz": 9.53, "highest_NQR_line_MHz": 2.66}, "O2": {"Vzz_1e21_V_per_m2": -10.7, "asymmetry": 0.87, "isotope": "17O", "quadrupole_coupling_size_MHz": 6.64, "highest_NQR_line_MHz": 1.79}, "O3": {"Vzz_1e21_V_per_m2": -11.5, "asymmetry": 0.72, "isotope": "17O", "quadrupole_coupling_size_MHz": 7.11, "highest_NQR_line_MHz": 1.97}, "N1": {"Vzz_1e21_V_per_m2": -7.32, "asymmetry": 0.21, "isotope": "14N", "quadrupole_coupling_size_MHz": 3.62, "highest_NQR_line_MHz": 2.9}, "N2": {"Vzz_1e21_V_per_m2": -6.19, "asymmetry": 0.86, "isotope": "14N", "quadrupole_coupling_size_MHz": 3.06, "highest_NQR_line_MHz": 2.95}, "N3": {"Vzz_1e21_V_per_m2": -7.25, "asymmetry": 0.96, "isotope": "14N", "quadrupole_coupling_size_MHz": 3.58, "highest_NQR_line_MHz": 3.55}, "H1": {"Vzz_1e21_V_per_m2": 2.72, "asymmetry": 0.08, "isotope": "2H", "quadrupole_coupling_size_MHz": 0.188, "highest_NQR_line_MHz": 0.145}, "H2": {"Vzz_1e21_V_per_m2": 3.72, "asymmetry": 0.13, "isotope": "2H", "quadrupole_coupling_size_MHz": 0.257, "highest_NQR_line_MHz": 0.201}, "H3": {"Vzz_1e21_V_per_m2": 3.03, "asymmetry": 0.05, "isotope": "2H", "quadrupole_coupling_size_MHz": 0.209, "highest_NQR_line_MHz": 0.16}, "H4": {"Vzz_1e21_V_per_m2": 3.73, "asymmetry": 0.13, "isotope": "2H", "quadrupole_coupling_size_MHz": 0.258, "highest_NQR_line_MHz": 0.202}, "H5": {"Vzz_1e21_V_per_m2": 3.26, "asymmetry": 0.15, "isotope": "2H", "quadrupole_coupling_size_MHz": 0.225, "highest_NQR_line_MHz": 0.177}, "H6": {"Vzz_1e21_V_per_m2": 2.76, "asymmetry": 0.08, "isotope": "2H", "quadrupole_coupling_size_MHz": 0.191, "highest_NQR_line_MHz": 0.147}, "H7": {"Vzz_1e21_V_per_m2": 2.83, "asymmetry": 0.07, "isotope": "2H", "quadrupole_coupling_size_MHz": 0.195, "highest_NQR_line_MHz": 0.15}, "H8": {"Vzz_1e21_V_per_m2": 2.89, "asymmetry": 0.07, "isotope": "2H", "quadrupole_coupling_size_MHz": 0.2, "highest_NQR_line_MHz": 0.153}, "Cl": {"Vzz_1e21_V_per_m2": -4.78, "asymmetry": 0.98, "isotope": "35Cl", "quadrupole_coupling_size_MHz": 9.44, "highest_NQR_line_MHz": 5.43}}}, "ground_state": {"method": "r²SCAN+rVV10", "program": "dft", "energy_above_hull_meV_per_atom": 202, "magnetic_order": "ferromagnetic", "kind_of_order_is_decided_in_this_method": false}, "notes_on_the_results": {"notes": ["By Löwdin's projections, Cl's p orbital along the axis of Vzz holds 1.94 electrons, and the two across it 1.86 each on average. These counts move charge from anions to cations, so they compare only between sites with like neighbours, and to about 0.03 electron. In our tests an imbalance of under 0.2 electron followed the gradient poorly.", "Where the asymmetry is near 1, Vzz's sign and axis say little.", "The remaining notes are on the crystal's structure and ground state.", "The magnetic order is undecided, since the lowest states are too close to rank with confidence.", "The gap depends on the order: in r²SCAN+rVV10 and on the same k-points, another state, with opposed spins and no net moment, has a gap that is 0.07 eV wider."]}, "run_times": {"this_property": ["r²SCAN+rVV10 single point with electric field gradients (50 atoms, 80 k-points, spin-polarised): 3.0 min on 16 vCPUs (AMD EPYC).", "r²SCAN+rVV10 single point (50 atoms, 80 k-points, spin-polarised): 3.1 min on 16 vCPUs (AMD EPYC).", "Together these used 97 vCPU-minutes."]}}